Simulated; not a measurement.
{"formula": "CoNiGa2", "space_group": "P4/mmm", "property": "plasma frequency and Fermi velocity", "method": {"name": "r²SCAN", "program": "The DFT code and BoltzTraP2 26.3.1", "known_error": "In our tests on 28 metals, its plasma frequencies missed the measured ones by 13% in the median and were mostly too high, most of all in the magnets Fe and FeSn, at 1.7 and 2.6 times the measured."}, "notes": ["BoltzTraP2 interpolated the bands from 369 irreducible k-points. The sums over the Fermi surface are at 300 K, without spin–orbit coupling. The plasma frequency is Drude's, unscreened. All electrons are taken to have one mean free path λ, which isn't calculated. Correlations that make electrons heavier are left out.", "These are the figures of the magnetic order that is given, and can change much with that order.", "The remaining notes are on the crystal's structure and ground state.", "r²SCAN puts the magnetic metals Cr, Fe and Co too low in energy beside many of their compounds, so one that has been made can seem unstable, most of all where that element is among its competing phases.", "r²SCAN can give a metal moments that are too large, or that the real one lacks, and can choose the wrong order."], "structure": {"cell": {"a": 2.894, "c": 5.647}, "sites": [["Co", "1a", 0, 0, 0], ["Ni", "1b", 0, 0, 0.5], ["Ga", "2h", 0.5, 0.5, 0.2457]], "relaxed_in": "r²SCAN", "starting_structure": "a calculated one from the Materials Project"}, "values": {"plasma_frequency_eV": 6.19, "rms_fermi_velocity_1e5_m_per_s": 7.03, "resistivity_times_mean_free_path_1e-16_ohm_m2": 9.46, "lowest_plasma_frequency_eV": 5.62, "highest_plasma_frequency_eV": 6.45, "resistivity_times_mean_free_path_along_best_axis_1e-16_ohm_m2": 8.64, "resistivity_times_mean_free_path_along_worst_axis_1e-16_ohm_m2": 11.6, "spin_polarisation_of_current_percent": 48}, "ground_state": {"method": "r²SCAN", "program": "dft", "energy_above_hull_meV_per_atom": 35, "magnetic_order": "ferromagnetic"}, "notes_on_the_results": {"notes": ["The plasma frequency is 6.45 eV in the ab plane and 5.62 along c, with a root mean square of 6.19.", "The resistivity times λ is 8.64 × 10⁻¹⁶ Ω m² in the ab plane and 11.6 along c, with a harmonic mean of 9.46.", "The mean plasma frequency is 5.32 eV for the majority spin and 3.16 eV for the minority spin, which add in squares. In these sums the two spins have 0.19 and 0.16 states per eV and atom, with root-mean-square velocities of 8.25 and 5.28 × 10⁵ m/s. With one relaxation time, the current's spin polarisation is 48%, in favour of the majority spin."]}, "run_times": {"this_property": ["r²SCAN single point with band energies, 3 runs (4 atoms, 4,608 k-points, spin-polarised): from 11 s (bands at 147 k-points) to 15 s (bands at 369 k-points) on 16 vCPUs (Intel Xeon), summing to 37 s.", "BoltzTraP2, band interpolation and Boltzmann transport, 2 runs (4 atoms, 8 bands): 22 s (147 irreducible k-points) and 23 s (369 irreducible k-points) on 4 vCPUs (AMD EPYC).", "Together these used 13 vCPU-minutes."]}}